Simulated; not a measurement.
{"formula": "SrZnSbI", "space_group": "R-3m", "property": "spin–orbit splittings at the band edges", "method": {"name": "r²SCAN with spin–orbit coupling", "program": "dft", "known_error": "In our tests on 11 semiconductors with no atom heavier than tellurium, r²SCAN's split-off energies were typically 5% under the measured ones (in Carrier and Wei, arXiv:cond-mat/0403409), while its gaps are usually too narrow, and its spin splittings have had only one test against measurement (Sakano et al., arXiv:1205.3005)."}, "notes": ["The bands, and so the gap, were made self-consistent with spin–orbit coupling, with no atom moved.", "The remaining notes are on the crystal's structure and ground state.", "With spin–orbit coupling a gap in r²SCAN+rVV10 is usually too narrow, so it needn't be nearer the real one than the gap without."], "caution": "The crystal's structure or ground state is in some doubt; see the notes after the results.", "structure": {"cell": {"a": 4.534, "c": 44.695}, "sites": [["Sr", "6c", 0, 0, 0.0857], ["Zn", "6c", 0, 0, 0.3104], ["Sb", "6c", 0, 0, 0.3725], ["I", "6c", 0, 0, 0.2049]], "relaxed_in": "r²SCAN+rVV10", "starting_structure": "a calculated one from the Alexandria database"}, "values": {"r²SCAN_gap_without_the_coupling_eV": 0.23, "r²SCAN_gap_with_the_coupling_eV": 0.0}, "ground_state": {"method": "r²SCAN+rVV10", "program": "dft", "energy_above_hull_meV_per_atom": 17, "magnetic_order": "none"}, "notes_on_the_results": {"notes": ["With the coupling any gap is under 0.05 eV in this functional, so there are no band edges to tell of.", "HSE06 with the coupling keeps a gap, of 0.38 eV.", "The remaining notes are on the crystal's structure and ground state.", "In r²SCAN+rVV10, a gap as narrow as this crystal's is often half the real one, or less."]}, "run_times": {"this_property": ["r²SCAN single point, 2 runs (8 atoms): 11 s (49 k-points) and 25 s (128 k-points) on 4 vCPUs (Intel Xeon).", "r²SCAN single point with band energies, 2 runs (8 atoms, 100 k-points): 18 s (bands at 13 k-points) and 36 s (bands at 59 k-points) on 4 vCPUs (Intel Xeon).", "r²SCAN+SOC single point with band energies (8 atoms, 100 k-points, with a search for the band edges over many further k-points): 13 s on 16 vCPUs (Intel Xeon).", "Together these used 9.5 vCPU-minutes."]}}